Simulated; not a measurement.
{"formula": "Cs3V4O8(TeO3)2Cl", "space_group": "Pnnm", "property": "orbital make-up of the electronic states", "method": {"name": "r²SCAN+U (U = 1 eV on V), with Löwdin's projections of the states", "program": "our DFT code", "known_error": "In our tests on eleven compounds of Cr to Ni, VASP's U, which acts on other orbitals than our DFT code's, gave the d states 1 to 9 points more of the valence edge, in one made the lowest empty state another band's, and moved the d states' centre up by up to 0.4 eV and the anion's p down by up to 0.6 in the five where those were compared, while another choice of orbitals often changes a share by 10 to 60% of itself."}, "notes": ["Our DFT code projects the states on free atoms' orbitals, made orthogonal by Löwdin's method, and our own script averages over energy, so counts and shares are approximate.", "A shell's centre is the mean energy of the middle 80% of its filled states, over all its element's atoms, and its marks are the means around their 10% and 90% points. Its count includes its share of the bonds, so a formally empty shell has one too.", "What a shell has below the lowest energy that is counted, as in the 2s bands of N, O and F, is left out, so its count can be short.", "Energies are from the valence-band top, and states are counted down to −12 eV, or −17 for Cs 5p and Te 5s. A shell may have gaps between its marks, so its centre is a mean and needn't be a level. Weight in a distant band can pull a mark far out, and the centre too.", "The U lowers the filled states of the shell that it acts on and raises the empty ones, so these figures depend on its size.", "The shares of the highest filled and the lowest empty state are means over any states that are degenerate with them. Those within 0.3 eV can differ, since a flatter band nearby can outweigh that state.", "The rest of the states lies in shells that aren't named, such as most elements' outer s, or in no orbital, as between the atoms. Most metals' empty p shells aren't projected on, so their neighbours' counts and shares take in part of that weight.", "The empty d shell of Cs isn't projected on, so the other atoms' shares take in part of that weight.", "These states are calculated without spin–orbit coupling, which would split Cs 5p and Te 5p.", "The remaining notes are on the crystal's structure and ground state.", "r²SCAN+U can choose the wrong magnetic order, or give one to a crystal that really has none.", "A U can give moments to a compound with one d electron that really has none, as it does the metal SrVO₃, and VO₂, whose ions really pair."], "caution": "The crystal's structure or ground state is in some doubt; see the notes after the results.", "structure": {"cell": {"a": 6.825, "b": 24.385, "c": 5.47}, "sites": [["Cs", "2a", 0, 0, 0], ["Cs", "4g", 0.1762, 0.2293, 0], ["V", "4g", 0.3506, 0.8615, 0], ["V", "4g", 0.4538, 0.3833, 0], ["Te", "4g", 0.0553, 0.5843, 0], ["Cl", "2d", 0, 0.5, 0.5], ["O", "4g", 0.2818, 0.7985, 0], ["O", "4g", 0.3344, 0.5709, 0], ["O", "4g", 0.5163, 0.3195, 0], ["O", "8h", 0.0628, 0.6348, 0.2567], ["O", "8h", 0.1879, 0.8975, 0.2475]], "relaxed_in": "r²SCAN+U (U = 1 eV on V)", "starting_structure": "a measured one from the Crystallography Open Database"}, "values": {"filled_shells": {"Cs 5p": {"electrons_per_atom": 6.0, "centre_eV": -7.38, "lower_mark_eV": -7.5, "upper_mark_eV": -6.5}, "V 3d": {"electrons_per_atom": 3.0, "centre_eV": -4.11, "lower_mark_eV": -5.9, "upper_mark_eV": -0.8}, "Te 5s": {"electrons_per_atom": 1.3, "centre_eV": -9.28, "lower_mark_eV": -10.9, "upper_mark_eV": -2.4}, "Te 5p": {"electrons_per_atom": 1.9, "centre_eV": -5.35, "lower_mark_eV": -6.7, "upper_mark_eV": -2.4}, "Cl 3p": {"electrons_per_atom": 5.7, "centre_eV": -1.91, "lower_mark_eV": -3.2, "upper_mark_eV": -1.5}, "O 2p": {"electrons_per_atom": 4.9, "centre_eV": -3.75, "lower_mark_eV": -6.0, "upper_mark_eV": -2.2}}, "shares_within_0.3_eV_of_the_valence_band_top_percent": {"V 3d": 76, "O 2p": 17, "Te 5p": 3, "Cl 3p": 1, "the rest": 2}, "shares_within_0.3_eV_of_the_conduction_band_bottom_percent": {"V 3d": 69, "O 2p": 23, "Te 5p": 4, "the rest": 4}, "shares_of_the_highest_filled_state_percent": {"V 3d": 76, "O 2p": 18, "Te 5p": 3, "Cl 3p": 1, "the rest": 2}, "shares_of_the_lowest_empty_state_percent": {"V 3d": 72, "O 2p": 20, "Te 5p": 3, "the rest": 5}}, "ground_state": {"method": "r²SCAN+U", "program": "our DFT code", "energy_above_hull_meV_per_atom": 0, "magnetic_order": "antiferromagnetic"}, "notes_on_the_results": {"notes": ["The highest energy at which Cs 5p holds most of the states is −7.14 eV, and the next band begins 0.45 eV above that.", "The remaining notes are on the crystal's structure and ground state.", "The electrons with a U may settle in several states, and this is the lowest that a search found in this cell."]}, "run_times": {"this_property": ["Our DFT code, r²SCAN+U single point with density of states (96 atoms, 36 k-points, 120-point k-mesh for the density of states, spin-polarised): 40 min on 32 vCPUs (Intel Xeon)."]}}